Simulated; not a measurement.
{"formula": "NaTlCd2Br6", "space_group": "C2/c", "property": "Bader charges", "method": {"name": "r²SCAN+rVV10, with Bader's analysis of the density", "program": "our DFT code", "known_error": "In our tests on over 100 crystals, our DFT code's and VASP's mean charges of an element differed by 0.01 e in the median, and by about 0.3 e at most, in perchlorates, where our DFT code's match a calculation with all the electrons."}, "notes": ["A Bader charge is not an oxidation state: in a salt it's usually smaller, and in an alloy it also counts how the atoms share the space.", "Our own script averages the atoms' charges, and gives any maximum of the density on a bond between two like atoms of a non-metal or metalloid to those atoms.", "The values leave out spin–orbit coupling.", "The remaining notes are on the crystal's structure and ground state.", "Without spin–orbit coupling, the gap in r²SCAN+rVV10 of a halide of Tl or Pb is typically about 10% too narrow."], "values": {"mean_charges_e": {"Na": 0.88, "Tl": 0.69, "Cd": 1.04, "Br": -0.61}, "mean_basin_volumes_Å3": {"Na": 9.7, "Tl": 32.4, "Cd": 21.5, "Br": 42.3}}, "structure": {"cell": {"a": 13.919, "b": 13.588, "c": 7.355, "beta": 97.29}, "sites": [["Na", "4e", 0, 0.2259, 0.25], ["Tl", "4e", 0, 0.5872, 0.25], ["Cd", "8f", 0.1881, 0.0917, 0.7869], ["Br", "8f", 0.1197, 0.2388, 0.597], ["Br", "8f", 0.1254, 0.3915, 0.1517], ["Br", "8f", 0.1305, 0.0751, 0.1173]], "relaxed_in": "r²SCAN+rVV10", "starting_structure": "a calculated one from the Alexandria database"}, "ground_state": {"method": "r²SCAN+rVV10", "program": "our DFT code", "energy_above_hull_meV_per_atom": 99, "magnetic_order": "none"}, "run_times": {"this_property": ["Our DFT code, r²SCAN+rVV10 single point with Bader charges (20 atoms, 75 k-points): 36 s on 16 vCPUs (Intel Xeon)."]}}